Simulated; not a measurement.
{"material": "amorphous SiO₂/largely crystalline HfO₂ with an oxide layer of 75% Mo and 25% Pb", "family": "dipole layers between amorphous silica and largely crystalline hafnia", "design": {"dopant": "Mo", "codopant": "Pb", "share": 25}, "added_cations_1e14_per_cm2": {"Mo": 5.44, "Pb": 1.81}, "method": "Learned potentials made this structure. NEP89 quenched the two films, and PET-MAD relaxed them, and then, with every mass set to 25 u, melted the middle of the stack at 5000 K, held it at 3200 K for 4.5 ps, cooled it to 1400 K in 9 ps and then to 100 K, and relaxed it. r²SCAN at 500 eV (PAW, Γ point, dipole correction) then relaxed it for up to 12 steps, towards 0.12 eV/Å. Atoms tagged 0 stayed where the potentials put them, and those tagged 2 moved as one body. The undoped stacks' and crystalline oxides' values were calculated beforehand in the DFT code, with the same PAW files. A threshold shift is the vacuum step of a blank, which is the same stack with a layer of HfO₂, less this stack's.", "check_against_measurements": "This method missed its check: for six elements, differences between mean shifts were 0.32 V off, where 0.25 was allowed and predicting no change gives 0.44. That supports a large change's direction, and not its size. The other quantities are unchecked. No measured shift was compared for Mo. No measured shift was compared for Pb.", "limits": "There is no silicon channel, gate metal or fixed charge, and the layer was put at the interface by hand. The potentials have no explicit long-range electrostatics. PET-MAD's energies favour large dipoles more than r²SCAN's do, so it probably exaggerates differences between layers. The slab's free faces can set its gap. The melt's height is fixed by an assumed volume for each oxide, which the added thickness mostly repeats.", "note": "This is one small glass. Its step scatters from glass to glass by 0.6 to 1.2 V, depending on the layer, so only the mean of many is a prediction. A state's shares are as the DFT code divides it among the atoms, and another division would give other shares.", "zero_of_the_shifts": "The blank only adds HfO₂ to HfO₂, which should shift nothing, yet its vacuum step lies 0.26 ± 0.05 V from that of the stack with no layer, for an unknown cause. So the zero of these shifts is unsure by about that much, and those from the blank were mostly more negative than the measured ones.", "threshold_shift_of_all_cells_V": {"mean": -0.467, "standard_error": 0.072, "cells": 124, "mean_from_the_stack_with_no_layer": -0.209}, "r2SCAN": {"vacuum_step_hafnia_less_silica_eV": -1.182, "slab_gap_eV": 2.337, "highest_filled_state_shares": {"O": 0.93, "Si": 0.0, "Hf": 0.05, "Mo": 0.0, "Pb": 0.01}, "lowest_empty_state_shares": {"O": 0.36, "Si": 0.01, "Hf": 0.04, "Mo": 0.59, "Pb": 0.0}, "threshold_shift_V": -0.817, "largest_force_left_eV_per_angstrom": 0.087, "dopants": {"Mo": {"effective_coordination_number": 4.42, "oxygen_bond_angstrom": 1.817, "share_of_its_oxygens_on_Si": 0.07, "share_of_its_oxygens_on_Hf": 0.59}, "Pb": {"effective_coordination_number": 3.82, "oxygen_bond_angstrom": 2.371, "share_of_its_oxygens_on_Si": 0.0, "share_of_its_oxygens_on_Hf": 0.44}}, "Si_O_Si_bridges": 47, "oxygens_on_one_Si": 2, "O_O_bonds": 0}, "HSE06_on_that_structure": {"vacuum_step_hafnia_less_silica_eV": -1.265, "slab_gap_eV": 3.337}, "structure_from_the_learned_potentials": {"cell_angstrom": [10.5, 10.5, 31.0], "elements": "O O O O Si O O Si O O O Si O O Si O O Si O O O O O O O O O O Si O Si O Si O O Si O Si O O O O Si O Si O O Si O O Si Si Si O O Si O O O O O Si Si O Si Si O Si Si Si O O O O O O O O O O O Hf Hf O Hf Hf O O O O O O O O O O O O O Hf O Hf O Hf O O O Hf O O O O Hf O O O O O Hf O Hf O Hf Hf Hf Hf Hf Hf Hf Hf O O O Hf Hf O O Hf O O O Hf O Hf O O O O O O O O O O O O O O O O Mo Mo O Mo Mo Mo O Pb O Mo O Pb", "tags": "1011110101001111001100110100100110001000100101010101011100000001010010011121111122212121112221212222221212111222111122121121111121221222222211121111111111111111111111111111", "positions_angstrom": [[1.046, 1.94, 10.088], [8.316, 8.392, 5.674], [4.883, 3.954, 11.923], [1.377, 0.426, 12.211], [1.205, 1.971, 11.703], [8.768, 4.787, 12.466], [6.318, 6.711, 5.495], [4.064, 2.55, 11.906], [1.421, 1.264, 5.749], [6.667, 0.535, 10.501], [6.534, 1.057, 6.174], [5.37, 5.598, 6.187], [4.713, 9.327, 10.538], [4.417, 5.061, 9.722], [8.899, 8.793, 11.622], [10.438, 2.694, 12.362], [9.181, 1.003, 5.815], [1.27, 0.757, 9.046], [8.563, 10.25, 12.211], [7.888, 2.336, 11.94], [0.269, 9.429, 5.95], [5.67, 9.144, 5.982], [8.247, 7.48, 12.357], [3.318, 7.419, 9.399], [2.613, 5.385, 7.79], [6.704, 5.645, 11.135], [7.86, 4.992, 8.351], [8.038, 2.604, 7.532], [5.122, 5.356, 11.145], [3.978, 0.631, 5.95], [2.709, 4.539, 6.406], [9.149, 6.192, 10.281], [3.792, 8.027, 10.842], [3.137, 3.019, 6.703], [5.168, 0.045, 8.247], [8.206, 8.943, 8.574], [1.316, 9.851, 9.831], [0.126, 0.5, 6.332], [1.202, 4.577, 5.813], [2.591, 0.856, 8.119], [2.492, 2.893, 11.953], [9.595, 8.329, 7.995], [6.825, 8.054, 6.256], [4.495, 6.793, 11.663], [2.78, 1.459, 6.618], [4.34, 1.504, 10.64], [8.992, 4.563, 6.011], [8.198, 6.038, 11.6], [10.44, 6.802, 6.021], [6.415, 0.584, 13.213], [10.389, 5.257, 6.494], [1.308, 9.502, 11.417], [3.793, 6.082, 8.63], [10.492, 8.638, 11.739], [9.327, 3.642, 10.152], [7.379, 0.815, 11.939], [3.939, 5.173, 5.518], [8.042, 10.459, 8.008], [7.034, 8.044, 7.885], [0.086, 0.824, 7.945], [4.993, 6.322, 7.587], [9.786, 8.22, 6.38], [7.77, 4.099, 7.001], [8.243, 8.815, 10.15], [9.235, 4.966, 9.22], [5.178, 0.254, 9.905], [6.305, 4.276, 6.343], [5.329, 0.082, 6.624], [9.11, 3.364, 11.747], [7.97, 1.132, 6.896], [10.423, 5.112, 8.129], [2.554, 8.539, 11.739], [3.725, 1.311, 15.981], [9.913, 3.564, 21.86], [5.686, 7.031, 25.451], [9.878, 6.99, 21.809], [7.894, 6.891, 18.152], [7.154, 3.463, 21.672], [8.058, 0.352, 17.866], [9.834, 8.725, 19.832], [8.448, 1.779, 23.689], [1.728, 8.776, 25.077], [4.315, 0.028, 23.978], [7.368, 1.702, 19.862], [9.562, 3.529, 23.978], [5.987, 5.165, 21.402], [5.726, 5.274, 23.495], [4.682, 0.07, 21.803], [4.57, 9.669, 14.445], [4.514, 5.446, 20.032], [8.128, 7.025, 25.503], [2.876, 0.027, 25.502], [3.199, 5.278, 23.69], [3.393, 4.138, 17.738], [0.435, 7.029, 25.449], [9.873, 1.715, 19.941], [5.686, 3.527, 25.453], [0.478, 8.775, 23.492], [2.876, 3.527, 25.505], [1.728, 5.277, 25.077], [8.127, 0.026, 25.502], [6.98, 8.776, 25.079], [1.777, 0.036, 21.296], [1.728, 1.775, 25.078], [4.443, 7.104, 21.871], [0.476, 5.278, 23.491], [4.542, 3.491, 21.799], [0.736, 8.835, 21.381], [5.072, 0.323, 18.22], [3.199, 1.778, 23.689], [8.45, 8.776, 23.688], [8.448, 5.278, 23.687], [8.572, 10.481, 20.098], [9.81, 5.261, 19.902], [7.022, 7.001, 21.507], [8.046, 9.158, 15.158], [8.127, 3.529, 25.505], [5.726, 1.769, 23.495], [5.893, 8.903, 21.408], [0.476, 1.768, 23.493], [3.45, 3.654, 19.739], [9.796, 10.431, 21.831], [6.979, 1.775, 25.079], [8.523, 6.967, 20.125], [8.61, 3.474, 20.205], [0.698, 5.236, 21.355], [6.557, 1.886, 17.956], [0.744, 1.672, 21.4], [4.313, 3.528, 23.982], [5.868, 1.771, 21.366], [2.876, 7.027, 25.503], [5.727, 8.775, 23.495], [5.778, 8.603, 16.58], [9.565, 0.028, 23.976], [6.979, 5.277, 25.079], [3.199, 8.777, 23.688], [0.436, 3.529, 25.447], [4.314, 7.029, 23.978], [5.686, 0.028, 25.451], [0.435, 0.027, 25.449], [2.513, 9.702, 17.48], [5.997, 7.826, 18.25], [7.294, 5.111, 19.789], [9.564, 7.028, 23.976], [5.154, 2.567, 19.503], [9.078, 1.276, 15.203], [1.74, 5.984, 16.34], [4.319, 5.93, 15.425], [4.707, 8.307, 19.821], [8.202, 3.414, 18.122], [5.62, 5.91, 17.704], [2.095, 8.36, 19.805], [7.225, 8.832, 19.714], [7.174, 0.012, 21.582], [7.806, 5.438, 15.963], [1.842, 3.359, 21.01], [6.05, 3.576, 16.964], [3.467, 7.109, 18.1], [2.127, 5.558, 19.813], [1.952, 6.998, 21.772], [5.15, 0.762, 14.577], [8.807, 10.396, 16.15], [6.314, 1.044, 15.91], [7.189, 4.94, 17.468], [3.231, 7.032, 20.328], [3.416, 0.658, 17.635], [4.297, 1.918, 13.388], [0.878, 7.965, 17.646], [10.379, 9.747, 16.613], [3.378, 5.734, 16.873], [2.644, 1.792, 18.775], [6.247, 7.607, 14.738]]}, "structure_after_r2SCAN": {"cell_angstrom": [10.5, 10.5, 31.0], "elements": "O O O O Si O O Si O O O Si O O Si O O Si O O O O O O O O O O Si O Si O Si O O Si O Si O O O O Si O Si O O Si O O Si Si Si O O Si O O O O O Si Si O Si Si O Si Si Si O O O O O O O O O O O Hf Hf O Hf Hf O O O O O O O O O O O O O Hf O Hf O Hf O O O Hf O O O O Hf O O O O O Hf O Hf O Hf Hf Hf Hf Hf Hf Hf Hf O O O Hf Hf O O Hf O O O Hf O Hf O O O O O O O O O O O O O O O O Mo Mo O Mo Mo Mo O Pb O Mo O Pb", "tags": "1011110101001111001100110100100110001000100101010101011100000001010010011121111122212121112221212222221212111222111122121121111121221222222211121111111111111111111111111111", "positions_angstrom": [[1.016, 1.936, 10.083], [8.316, 8.392, 5.674], [4.875, 3.918, 11.927], [1.386, 0.438, 12.208], [1.193, 1.981, 11.694], [8.763, 4.792, 12.46], [6.318, 6.711, 5.495], [4.028, 2.524, 11.9], [1.421, 1.264, 5.749], [6.673, 0.546, 10.454], [6.534, 1.057, 6.174], [5.37, 5.598, 6.187], [4.725, 9.316, 10.541], [4.413, 5.054, 9.719], [8.885, 8.796, 11.626], [10.419, 2.687, 12.36], [9.181, 1.003, 5.815], [1.27, 0.757, 9.046], [8.542, 10.257, 12.201], [7.87, 2.34, 11.929], [0.269, 9.429, 5.95], [5.67, 9.144, 5.982], [8.227, 7.478, 12.338], [3.323, 7.419, 9.399], [2.613, 5.385, 7.79], [6.689, 5.628, 11.141], [7.86, 4.992, 8.351], [8.038, 2.604, 7.532], [5.107, 5.327, 11.15], [3.978, 0.631, 5.95], [2.709, 4.539, 6.406], [9.132, 6.195, 10.271], [3.792, 8.023, 10.843], [3.137, 3.019, 6.703], [5.168, 0.045, 8.247], [8.206, 8.943, 8.574], [1.323, 9.853, 9.833], [0.126, 0.5, 6.332], [1.202, 4.577, 5.813], [2.591, 0.856, 8.119], [2.469, 2.929, 11.904], [9.595, 8.329, 7.995], [6.825, 8.054, 6.256], [4.478, 6.773, 11.663], [2.78, 1.459, 6.618], [4.319, 1.488, 10.625], [8.992, 4.563, 6.011], [8.185, 6.036, 11.59], [10.44, 6.802, 6.021], [6.331, 0.574, 13.108], [10.389, 5.257, 6.494], [1.306, 9.509, 11.42], [3.793, 6.082, 8.63], [10.481, 8.66, 11.748], [9.323, 3.646, 10.154], [7.363, 0.82, 11.903], [3.939, 5.173, 5.518], [8.042, 10.459, 8.008], [7.034, 8.044, 7.885], [0.086, 0.824, 7.945], [4.993, 6.322, 7.587], [9.786, 8.22, 6.38], [7.77, 4.099, 7.001], [8.246, 8.818, 10.147], [9.235, 4.966, 9.22], [5.175, 0.248, 9.899], [6.305, 4.276, 6.343], [5.329, 0.082, 6.624], [9.094, 3.366, 11.747], [7.97, 1.132, 6.896], [10.423, 5.112, 8.129], [2.552, 8.541, 11.734], [3.476, 0.796, 15.721], [9.653, 2.943, 21.658], [5.421, 6.408, 25.245], [9.602, 6.38, 21.59], [7.623, 6.21, 17.914], [6.876, 2.841, 21.502], [7.817, -0.217, 17.688], [9.56, 8.117, 19.608], [8.184, 1.157, 23.482], [1.464, 8.154, 24.871], [4.05, -0.595, 23.772], [7.1, 1.114, 19.68], [9.297, 2.907, 23.772], [5.706, 4.557, 21.204], [5.462, 4.652, 23.289], [4.421, -0.539, 21.604], [4.551, 9.34, 14.031], [4.289, 4.882, 19.775], [7.863, 6.403, 25.297], [2.611, -0.595, 25.295], [2.935, 4.655, 23.483], [3.162, 3.576, 17.492], [0.17, 6.407, 25.243], [9.601, 1.096, 19.737], [5.421, 2.904, 25.246], [0.213, 8.153, 23.286], [2.612, 2.904, 25.299], [1.463, 4.654, 24.871], [7.862, -0.596, 25.295], [6.716, 8.154, 24.872], [1.51, -0.585, 21.063], [1.464, 1.153, 24.871], [4.181, 6.448, 21.673], [0.212, 4.655, 23.285], [4.264, 2.9, 21.586], [0.466, 8.219, 21.159], [4.768, -0.169, 17.983], [2.934, 1.156, 23.482], [8.186, 8.154, 23.482], [8.183, 4.656, 23.481], [8.298, 9.868, 19.874], [9.562, 4.647, 19.699], [6.755, 6.402, 21.331], [7.708, 8.772, 14.922], [7.862, 2.906, 25.298], [5.462, 1.147, 23.289], [5.64, 8.292, 21.205], [0.211, 1.146, 23.287], [3.17, 3.085, 19.497], [9.531, 9.814, 21.616], [6.714, 1.153, 24.873], [8.238, 6.354, 19.939], [8.339, 2.863, 20.041], [0.443, 4.617, 21.137], [6.296, 1.371, 17.78], [0.474, 1.051, 21.19], [4.049, 2.906, 23.775], [5.588, 1.168, 21.161], [2.612, 6.404, 25.296], [5.462, 8.153, 23.288], [5.475, 8.086, 16.451], [9.3, -0.594, 23.77], [6.714, 4.655, 24.873], [2.934, 8.155, 23.482], [0.171, 2.907, 25.241], [4.049, 6.407, 23.772], [5.422, -0.594, 25.244], [0.17, -0.595, 25.243], [2.254, 9.162, 17.233], [5.616, 7.143, 18.045], [7.045, 4.515, 19.649], [9.3, 6.406, 23.77], [4.896, 2.019, 19.302], [8.818, 0.864, 15.128], [1.526, 5.47, 16.18], [4.02, 5.37, 15.1], [4.408, 7.723, 19.66], [7.99, 2.844, 17.944], [5.428, 5.291, 17.287], [1.805, 7.707, 19.568], [6.945, 8.166, 19.485], [6.908, -0.607, 21.35], [7.753, 4.687, 15.703], [1.569, 2.742, 20.785], [5.859, 2.995, 16.756], [3.364, 6.533, 17.856], [1.888, 4.939, 19.608], [1.689, 6.39, 21.576], [4.981, 0.459, 14.387], [8.552, 9.914, 15.968], [6.087, 0.523, 15.768], [7.075, 4.371, 17.213], [2.978, 6.421, 20.145], [3.132, 0.137, 17.374], [4.17, 1.799, 13.348], [0.627, 7.421, 17.426], [10.122, 9.204, 16.326], [3.188, 5.165, 16.608], [2.354, 1.258, 18.519], [5.938, 7.265, 14.533]]}, "run_times": ["melt and quench of 2 cells with the learned potential PET-MAD, 64 runs (172 atoms): 2,298 to 9,386 s each on 4 vCPUs (AMD EPYC, Intel Xeon).", "r²SCAN relaxation, 128 runs (172 atoms): 112 to 1,208 s each on 16 vCPUs (AMD EPYC, Intel Xeon).", "HSE06 single point, 4 runs (172 atoms): 526 to 946 s each on 16 vCPUs (AMD EPYC, Intel Xeon)."]}